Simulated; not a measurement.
{"formula": "ZrPdGe", "space_group": "Pnma", "property": "plasma frequency and Fermi velocity", "method": {"name": "r²SCAN", "program": "The DFT code and BoltzTraP2 26.3.1", "known_error": "In our tests on 28 metals, its plasma frequencies missed the measured ones by 13% in the median and were mostly too high, most of all in the magnets Fe and FeSn, at 1.7 and 2.6 times the measured."}, "notes": ["BoltzTraP2 interpolated the bands from 3213 irreducible k-points. The sums over the Fermi surface are at 300 K, without spin–orbit coupling. The plasma frequency is Drude's, unscreened. All electrons are taken to have one mean free path λ, which isn't calculated. Correlations that make electrons heavier are left out."], "caution": "Some of these results are doubtful; see the notes after them.", "structure": {"cell": {"a": 6.707, "b": 3.963, "c": 7.736}, "sites": [["Zr", "4c", 0.0299, 0.25, 0.1849], ["Pd", "4c", 0.1412, 0.25, 0.5614], ["Ge", "4c", 0.2521, 0.25, 0.8773]], "relaxed_in": "r²SCAN", "starting_structure": "a calculated one from the Materials Project"}, "values": {"plasma_frequency_eV": 0.94, "rms_fermi_velocity_1e5_m_per_s": 3.25, "resistivity_times_mean_free_path_1e-16_ohm_m2": 183, "lowest_plasma_frequency_eV": 0.83, "highest_plasma_frequency_eV": 1.11, "resistivity_times_mean_free_path_along_best_axis_1e-16_ohm_m2": 130, "resistivity_times_mean_free_path_along_worst_axis_1e-16_ohm_m2": 239}, "ground_state": {"method": "r²SCAN", "program": "dft", "energy_above_hull_meV_per_atom": 0, "magnetic_order": "none"}, "notes_on_the_results": {"notes": ["The plasma frequency is 1.11 eV along b, 0.86 along a and 0.83 along c, with a root mean square of 0.94.", "The resistivity times λ is 130 × 10⁻¹⁶ Ω m² along b, 220 along a and 239 along c, with a harmonic mean of 183.", "In this method it has few carriers, whose number rests on a slight overlap of the bands, so these figures are only rough."]}, "run_times": {"this_property": ["r²SCAN single point with band energies, 11 runs (12 atoms, 224 k-points): from 9 s (bands at 75 k-points) to 35 s (bands at 1,176 k-points) on 16 vCPUs (AMD EPYC), summing to 4.0 min.", "BoltzTraP2, band interpolation and Boltzmann transport, 4 runs (12 atoms, 6 bands): from 2 s (75 irreducible k-points) to 8 s (1,176 irreducible k-points) on 4 vCPUs (Intel Xeon), summing to 16 s.", "BoltzTraP2, band interpolation and Boltzmann transport (12 atoms, 6 bands, 3,213 irreducible k-points): 40 s on 32 vCPUs (AMD EPYC).", "Together these used 87 vCPU-minutes."]}}